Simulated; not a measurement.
{"formula": "Zn2AsPO7", "space_group": "Cm", "property": "surface energy and band edges", "of": {"face": "(2 2 -1)", "terminations": ["ZnO, with half a plane of O at 0.15 Å and Zn at 0.60 Å beneath it as cut", "half a plane of O, with 2 O at 0.94 Å beneath it as cut"]}, "method": {"name": "r²SCAN on a slab", "program": "dft"}, "notes": ["The cut isn't flat, but goes round some atoms.", "The cut breaks 9.8 Zn–O (1.98 to 2.12 Å) and 2.0 As–O (1.73 Å) bonds per nm², besides 5.9 Zn–O (2.72 Å) contacts, for the two new faces together.", "The slab's two sides differ, so its energy and stress are their means, and any pair of numbers is in the order of the terminations.", "The slab is bare and stoichiometric. A learned potential (PET-OMat) chose its cut.", "The remaining notes are on the crystal's structure and ground state.", "The gap in r²SCAN is typically 20 to 30% too narrow, by our tests."], "caution": "Some of these results are doubtful; see the notes after them.", "values": {"mean_surface_energy_J_per_m2": null, "ionisation_energy_eV": null, "electron_affinity_eV": null}, "structure": {"cell": {"a": 6.682, "b": 8.31, "c": 4.726, "beta": 106.42}, "sites": [["Zn", "4b", 0, 0.1927, 0], ["As", "2a", 0.258, 0, 0.6182], ["P", "2a", 0.6954, 0, 0.4389], ["O", "2a", 0.0975, 0, 0.2756], ["O", "2a", 0.5096, 0, 0.5876], ["O", "2a", 0.8853, 0, 0.7164], ["O", "4b", 0.1893, 0.3481, 0.2607], ["O", "4b", 0.2527, 0.1678, 0.8145]], "relaxed_in": "r²SCAN", "starting_structure": "a calculated one from the Open Quantum Materials Database", "slab": {"atoms": 88, "thickness_A": 19.7, "surface_cell": {"a": 5.33, "b": 9.91, "gamma": 75.3}}}, "ground_state": {"method": "r²SCAN", "program": "dft", "energy_above_hull_meV_per_atom": 13, "magnetic_order": "none"}, "notes_on_the_results": {"notes": ["As cut, the slab has an electric field inside, from a polar cut or from charge that passes between its sides, and it wasn't relaxed. Another termination of this face needn't have one. Such a field tilts a slab's levels, and makes its energy depend on its thickness. So its figures are unreliable, and none is given as a value."], "on_the_method": {"known_error": "None applies, since it gives no value."}}, "run_times": {"this_property": ["The learned potential PET-OMat, first guess at the structure, which DFT may not use (11 atoms): 7 s on 4 vCPUs (AMD EPYC).", "The learned potential PET-OMat, screening and relaxations of candidate slabs, 4 runs (at most 128 atoms): from 2.2 min (1 face) to 9.1 min (13 faces) on 16 vCPUs (AMD EPYC), summing to 18 min.", "r²SCAN single point, 8 runs: from 20 s (55 atoms, 15 k-points, cell with vacuum) to 4.6 min (110 atoms, 63 k-points, cell with vacuum) on 16 vCPUs (AMD EPYC), summing to 13 min.", "r²SCAN single point, 6 runs: from 11 s (11 atoms, 90 k-points) to 45 s (33 atoms, 15 k-points, cell with vacuum) on 4 vCPUs (AMD EPYC), summing to 2.1 min.", "r²SCAN relaxation in a fixed cell, 2 runs (12 k-points, cell with vacuum): 29 s (33 atoms, 9 steps) and 43 s (55 atoms, 11 steps) on 16 vCPUs (AMD EPYC).", "r²SCAN single point with band energies (55 atoms, 15 k-points, bands at 29 k-points, cell with vacuum): 61 s on 16 vCPUs (AMD EPYC).", "r²SCAN single point with band energies, 2 runs (11 atoms, bands at 1 k-point): 9 s (48 k-points) and 10 s (75 k-points) on 4 vCPUs (AMD EPYC).", "HSE06 single point with band energies (11 atoms, 48 k-points, bands at 1 k-point): 11 s on 16 vCPUs (AMD EPYC).", "HSE06 single point (33 atoms, 6 k-points, cell with vacuum): 41 s on 16 vCPUs (AMD EPYC).", "Together these used 9.2 vCPU-hours.", "These runs were for 4 cuts of its faces together."]}}